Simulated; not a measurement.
{"formula": "Sr2Co5B4", "space_group": "Fmmm", "property": "magnetocrystalline anisotropy and orbital moments", "method": {"name": "r²SCAN with spin–orbit coupling, in the projected form, by second variation, summed by tetrahedra, without the spins' canting", "program": "dft", "known_error": "On 20 ferromagnetic metals in our tests, given their measured structures and orders, it had the measured easy direction for 16 and the anisotropy constant within a factor of two for 10, but another order can reverse its sign. r²SCAN has no unique form for spins that can tilt. On 60 random magnets with small cells, in the DFT code but with smearing, older PAW data and coarser k-meshes, the spin–orbit part in its multicollinear form, which we trust less, differed from the projected form's by a median of 21%, and had the other sign for 6."}, "notes": ["The anisotropy is for 0 K, and includes the dipolar energy. We haven't tested the orbital moments against measurements.", "The remaining notes are on the crystal's structure and ground state.", "r²SCAN puts the magnetic metals Cr, Fe and Co too low in energy beside many of their compounds, so one that has been made can seem unstable, most of all where that element is among its competing phases."], "caution": "The crystal's structure or ground state is in some doubt; see the notes after the results.", "structure": {"cell": {"a": 5.18, "b": 9.679, "c": 10.495}, "sites": [["Sr", "8i", 0, 0, 0.3541], ["Co", "4a", 0, 0, 0], ["Co", "8e", 0.25, 0.25, 0], ["Co", "8f", 0.25, 0.25, 0.25], ["B", "16m", 0, 0.1674, 0.1258]], "relaxed_in": "r²SCAN", "starting_structure": "a calculated one from the Alexandria database"}, "values": {"anisotropy_constant_MJ_per_m3": 0.069, "anisotropy_energy_meV_per_magnetic_atom": 0.019, "easy_axis": "a", "hard_axis": "b", "direction_is_clear_of_the_k_point_error": true, "orbital_moments_μB": {"spins along a": {"Co1": 0.012, "Co2": 0.018, "Co3": 0.005}, "spins along c": {"Co1": 0.017, "Co2": 0.01, "Co3": 0.006}}}, "ground_state": {"method": "r²SCAN", "program": "dft", "energy_above_hull_meV_per_atom": 112, "magnetic_order": "ferrimagnetic", "kind_of_order_is_decided_in_this_method": false}, "notes_on_the_results": {"notes": ["In the calculated order, spins are parallel out to 2.59 Å, and opposed in all of the Co1–Co2 pairs at 2.74 Å. An element's sites are numbered as they come in the structure. The real crystal's pattern can be another.", "Spin–orbit coupling is added to the collinear state by second variation. In r²SCAN the spin moments within atomic spheres are Co1 −0.30, Co2 0.20, Co3 0.07 μB.", "The easiest direction is a. Spins along c cost 0.0188 meV per magnetic atom more, and along b, the hardest, 0.0368. The barrier between the first two is K = 0.069 MJ/m³, to within about 0.021 from the k-points and how they are summed.", "In meV per magnetic atom, the energy along c less that along a is made of +0.0069 from spin–orbit coupling in second variation with smearing, +0.0117 from removing the smearing and +0.0002 from the dipolar fields between the atoms (without a sample's shape). Half the change in each element's spin–orbit energy is Sr +0.0022, Co +0.0041, B +0.0000. That splits what two elements cause together equally between them, and would add up to the first part if second order were exact. The shares leave out what removing the smearing adds, so they are at best a rough guide to which element causes the anisotropy.", "Orbital moments are means over a site's atoms, projected on orthogonalised (Löwdin) atomic orbitals, in second variation, and positive where parallel to the atom's spin.", "The dipolar part is summed over the spin density of the run without spin–orbit coupling. It leaves out each atom's field on itself, taking an atom to be all the points that lie nearest to it.", "In its projected form, r²SCAN sees the spin density only along the direction that is being tested, so a tilt of the spins away from that direction has no exchange field. Symmetry lets the spins cant when they lie along some of these directions. The projected form leaves out the energy of that canting, which can exceed the whole anisotropy, and reverse its sign.", "The finest k-mesh has 2,744 points. The directions' energies are summed on it by tetrahedra, which have no smearing but converge more slowly with the k-mesh. The density, the spin and orbital moments and the elements' shares have a Gaussian smearing of 0.1 eV. The PAW data and the cutoff, of 561 eV, are the defaults of the DFT code.", "The remaining notes are on the crystal's structure and ground state.", "The magnetic order is undecided, since the lowest states are too close to rank with confidence. DFT often gives a metal weak moments that the real one lacks, so this one's may not be real."]}, "run_times": {"this_property": ["r²SCAN single point (11 atoms, 7×7×7 k-mesh, spin-polarised): 67 s on 4 vCPUs (Intel Xeon).", "NumPy and SciPy, dipolar sum over the spin density: 9 s on 4 vCPUs (Intel Xeon).", "r²SCAN single point with force-theorem magnetic anisotropy, continued from the converged state (11 atoms, 7×7×7 k-mesh, 14×14×14 k-mesh for the non-self-consistent bands, spin-polarised): 8.2 min on 4 vCPUs (Intel Xeon).", "Together these used 38 vCPU-minutes."]}}